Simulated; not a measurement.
{"formula": "ErCoGa", "space_group": "Pnma", "property": "magnetic ordering temperature, exchange couplings and magnons", "method": {"name": "r²SCAN linear response, with a classical Monte Carlo", "program": "Our DFT code and UppASD 6.0.2"}, "notes": ["The spins are turned slightly, with all the electrons free to relax, and the energy is mapped on E = −Σ J e·e over pairs of unit vectors, so a positive J favours parallel spins.", "The model leaves out anisotropy, which can hold a collinear order against a small gain.", "The Curie–Weiss temperature is much rougher than an ordering temperature, and can have the wrong sign where couplings compete.", "A coupling's neighbours are the number of such pairs that an atom of its first site has, on average.", "The remaining notes are on the crystal's structure and ground state.", "Er is calculated as trivalent, with its 4f electrons held in the core, so their moment and levels are left out. Its PAW file is pslibrary's, regenerated with an added f projector that was set by agreement with VASP.", "r²SCAN puts the magnetic metals Cr, Fe and Co too low in energy beside many of their compounds, so one that has been made can seem unstable, most of all where that element is among its competing phases.", "r²SCAN can give a metal moments that are too large, or that the real one lacks, and can choose the wrong order."], "caution": "Some of these results are doubtful; see the notes after them.", "values": {"neel_temperature_without_4f_moments_K": null, "mean_field_temperature_without_4f_moments_K": null, "curie_weiss_temperature_without_4f_moments_K": -371, "model_keeps_the_order": false, "magnon_bandwidth_meV": null, "mean_spins_with_what_they_induce_μB": {"Co": 1.11}, "chief_couplings": [{"pair": "Co–Co", "distance_Å": 3.24, "neighbours": 2, "spins": "parallel", "J_meV": 15.5}, {"pair": "Co–Co", "distance_Å": 4.25, "neighbours": 4, "spins": "opposed", "J_meV": -15.5}, {"pair": "Co–Co", "distance_Å": 4.31, "neighbours": 2, "spins": "opposed", "J_meV": -12.3}, {"pair": "Co–Co", "distance_Å": 4.38, "neighbours": 2, "spins": "parallel", "J_meV": -21.6}, {"pair": "Co–Co", "distance_Å": 5.6, "neighbours": 2, "spins": "opposed", "J_meV": -2.4}, {"pair": "Co–Co", "distance_Å": 7.51, "neighbours": 4, "spins": "opposed", "J_meV": 2.4}]}, "structure": {"cell": {"a": 7.095, "b": 4.377, "c": 6.77}, "sites": [["Er", "4c", 0.0209, 0.25, 0.1958], ["Co", "4c", 0.3451, 0.25, 0.9303], ["Ga", "4c", 0.1954, 0.25, 0.6047]], "relaxed_in": "r²SCAN", "starting_structure": "a measured one from the Crystallography Open Database"}, "ground_state": {"method": "r²SCAN", "program": "our DFT code", "energy_above_hull_meV_per_atom": 14, "magnetic_order_without_4f_moments": "antiferromagnetic"}, "notes_on_the_results": {"notes": ["In this calculation it is a metal. The 4f spins of Er are left out, since those electrons are held in the core. So these results are for the other spins alone. In the real crystal the 4f spins couple to those, which can change the order, its temperature and its magnons, most where the other spins' own couplings are weak.", "All of one atom's couplings add up to: Co +96.8 meV. In such a sum each counts as positive where it favours this order. The model fades them out between 12 and 24 Å, and each sum is of the faded ones, though the chief couplings are given whole. Couplings that aren't listed change these sums markedly. In the model, parallel spins lie 96 meV per spin above this order, with the structure held.", "Cooled in UppASD, the model ends in a spiral or canted state, 7.8 meV per spin below this order. That gain is 13.9% of the cooled state's energy. In that state the Co–Co pairs at 4.25 Å that are opposed in this order have a mean cosine of −0.50, and the Co–Co pairs at 4.38 Å that are parallel in this order have a mean cosine of −0.50.", "In a classical Monte Carlo (UppASD) the cooled state orders at 286 K, against 435 K in mean field. Since that state isn't the collinear order that was calculated, neither of its temperatures is given as a value. Couplings from small turns may not hold so far from the calculated order, so they suggest only that turning some spins would lower it. Moments this small change their size as they turn, which the model leaves out, so the temperatures may be wrong by a factor of two or more.", "The response is on a k-mesh of 432 points, with a smearing of 0.1 eV.", "A metal's distant couplings converge slowly. In our test on 142 metals of up to 16 atoms, by the force theorem, a k-mesh 1.5 times as fine, with the couplings faded out by 36 Å, changed the mean-field temperature by a median 1%. It changed those stiffnesses and magnon speeds that we would give as values by a median 3%, and one in ten by over 14%, and it reversed the order's stability against small turns in 9 of the metals."]}, "run_times": {"this_property": ["Our DFT code, r²SCAN single point (12 atoms, 72 k-points, spin-polarised, light settings): 30 s on 4 vCPUs (AMD EPYC).", "Our DFT code, r²SCAN single point with exchange couplings (12 atoms, 432 k-points, spin-polarised): 7.3 min on 16 vCPUs (Intel Xeon).", "UppASD, classical Heisenberg Monte Carlo temperature scan with the model's ground state (4 spins and 2,228 couplings per cell, supercells of some thousands of spins): 5.0 min on 4 vCPUs (AMD EPYC).", "Together these used 2.3 vCPU-hours."]}}